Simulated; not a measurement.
{"formula": "LaYCo2Ge2C", "space_group": "Cm", "property": "plasma frequency and Fermi velocity", "method": {"name": "r²SCAN", "program": "The DFT code and BoltzTraP2 26.3.1", "known_error": "In our tests on 28 metals, its plasma frequencies missed the measured ones by 13% in the median and were mostly too high, most of all in the magnets Fe and FeSn, at 1.7 and 2.6 times the measured."}, "notes": ["BoltzTraP2 interpolated the bands from 3588 irreducible k-points. The sums over the Fermi surface are at 300 K, without spin–orbit coupling, averaged over magnetic domains. The plasma frequency is Drude's, unscreened. All electrons are taken to have one mean free path λ, which isn't calculated. Correlations that make electrons heavier are left out.", "These are the figures of the magnetic order that is given, and can change much with that order.", "The remaining notes are on the crystal's structure and ground state.", "r²SCAN puts the magnetic metals Cr, Fe and Co too low in energy beside many of their compounds, so one that has been made can seem unstable, most of all where that element is among its competing phases.", "r²SCAN can give a metal moments that are too large, or that the real one lacks, and can choose the wrong order."], "values": {"plasma_frequency_eV": 2.34, "rms_fermi_velocity_1e5_m_per_s": 2.78, "resistivity_times_mean_free_path_1e-16_ohm_m2": 27.4, "lowest_plasma_frequency_eV": 1.86, "highest_plasma_frequency_eV": 2.61, "resistivity_times_mean_free_path_along_best_axis_1e-16_ohm_m2": 22.5, "resistivity_times_mean_free_path_along_worst_axis_1e-16_ohm_m2": 38.1}, "structure": {"cell": {"a": 10.994, "b": 4.021, "c": 7.031, "beta": 129.07}, "sites": [["La", "2a", 0, 0, 0], ["Y", "2a", 0.1159, 0, 0.5907], ["Co", "2a", 0.3739, 0, 0.2235], ["Co", "2a", 0.7489, 0, 0.3805], ["Ge", "2a", 0.3888, 0, 0.5754], ["Ge", "2a", 0.7295, 0, 0.0178], ["C", "2a", 0.5654, 0, 0.3165]], "relaxed_in": "r²SCAN", "starting_structure": "a calculated one from the Open Quantum Materials Database"}, "ground_state": {"method": "r²SCAN", "program": "dft", "energy_above_hull_meV_per_atom": 23, "magnetic_order": "antiferromagnetic"}, "notes_on_the_results": {"notes": ["The plasma frequency is 2.61 eV at 3° from the normal to the bc plane, 2.48 along b and 1.86 at 3° from c, with a root mean square of 2.34. On their own k-mesh, these sums have 0.47 states per eV and atom at the Fermi level.", "The resistivity times λ is 22.5 × 10⁻¹⁶ Ω m² normal to the bc plane, 25.8 along b and 38.1 along c, with a harmonic mean of 27.4."]}, "run_times": {"this_property": ["r²SCAN single point with band energies, 14 runs (14 atoms, 384 k-points, spin-polarised): from 2.5 min (bands at 170 k-points) to 6.0 min (bands at 450 k-points) on 16 vCPUs, summing to 50 min.", "BoltzTraP2, band interpolation and Boltzmann transport, 3 runs (14 atoms, 12 bands): from 4 s (170 irreducible k-points) to 10 s (1,288 irreducible k-points) on 4 vCPUs (AMD EPYC), summing to 19 s.", "BoltzTraP2, band interpolation and Boltzmann transport (14 atoms, 12 bands, 3,588 irreducible k-points): 38 s on 32 vCPUs (AMD EPYC).", "Together these used 14 vCPU-hours."]}}